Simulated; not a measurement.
{"formula": "W2Cu3Ga8", "space_group": "I-43d", "property": "relaxed structure and formation energy", "method": {"name": "r²SCAN", "program": "dft", "known_error": "On alloys and other crystals with few anions or none in our tests, it missed measured formation enthalpies by 0.05 eV per atom and volumes by 1.5% on average. Its competing phases and elements may have used any of our builds. Put on one zero, their energies agreed within 0.13 meV per atom in nine of ten, but about one magnetic run in fifty ended in another state."}, "notes": ["A learned potential took the relaxation's first steps, and DFT finished it. No distortion of lower symmetry was looked for, except any that an order of spins or orbitals brings, so the crystal may be unstable against one.", "The values with spin–orbit coupling rest on a further run, with no atom moved. All the others leave it out.", "The hull is built from a list of measured and predicted phases of these elements, in the same method. Most of those were relaxed by a learned potential and then loosely by DFT, which in a few left the potential's cell as it was.", "In our tests the cohesive energies of 22 transition metals missed by 0.4 eV per atom on average, and a compound carries its elements' errors in proportion.", "The states at the Fermi level are averaged over about 0.1 eV.", "A label such as Ga1 counts that element's sites, in the structure's order.", "The formation energy is relative to bcc W, fcc Cu and α-Ga.", "Our list of phases has no other structure of this formula, so none was compared."], "values": {"formation_energy_eV_per_atom": -0.115, "energy_above_hull_meV_per_atom": 0, "cohesive_energy_eV_per_atom": 3.99, "band_gap_eV": 0.0, "states_at_fermi_level_per_eV_per_atom": 0.23, "unenhanced_sommerfeld_coefficient_mJ_per_K2_per_mol_of_atoms": 0.55, "density_g_per_cm3": 8.76, "volume_Å3_per_atom": 16.27, "magnetic_order": "none", "formation_energy_with_spin_orbit_eV_per_atom": -0.106, "band_gap_with_spin_orbit_eV": 0.0, "states_at_fermi_level_with_spin_orbit_per_eV_per_atom": 0.24, "dimensions_of_bonding": 3, "is_polar": false, "nearest_neighbours_Å": {"Cu–Ga": 2.55, "W–Ga": 2.56}, "neighbours": {"W": "8 Ga (1 at 2.56, 1 at 2.60 and 6 at 2.61 Å) and 3 Cu at 2.73 Å", "Cu": "8 Ga at 2.55 to 2.68 Å and 2 W at 2.73 Å", "Ga1": "2 W at 2.56 and 2.60 Å, 3 Cu at 2.60 Å and 3 Ga at 2.71 Å", "Ga2": "3 Cu (1 at 2.55, 1 at 2.63 and 1 at 2.68 Å), 2 W at 2.61 Å and 5 Ga (1 at 2.71, 2 at 2.83 and 2 at 3.15 Å)"}, "shortest_distances_of_other_pairs_Å": {"Cu–Cu": 3.49}, "lowest_mixture_of_other_formulas": [{"formula": "WGa4", "space_group": "Im-3m", "share_of_atoms": 0.567, "formation_energy_eV_per_atom": -0.091, "structure_is_by_analogy": true}, {"formula": "Cu10Ga7", "space_group": "C2/m", "share_of_atoms": 0.392, "formation_energy_eV_per_atom": -0.121, "structure_is_by_analogy": true}, {"formula": "W", "share_of_atoms": 0.04}], "energy_above_that_mixture_meV_per_atom": -17}, "structure": {"cell": {"a": 11.917}, "sites": [["W", "16c", 0.0217, 0.0217, 0.0217], ["Cu", "24d", 0.0215, 0, 0.25], ["Ga", "16c", 0.146, 0.146, 0.146], ["Ga", "48e", 0.1088, 0.3777, 0.878]], "relaxed_in": "r²SCAN", "before_relaxation": {"source": "a calculated one from the Materials Project", "space_group": "I-43d", "cell": {"a": 11.912}, "sites": [["W", "16c", 0.0214, 0.0214, 0.0214], ["Cu", "24d", 0.0207, 0, 0.25], ["Ga", "16c", 0.1456, 0.1456, 0.1456], ["Ga", "48e", 0.1094, 0.378, 0.8781]]}}, "notes_on_the_results": {"notes": ["The relaxed crystal is itself among the listed phases, one from the Materials Project, and the Materials Project or the COD lists a sample in its space group.", "No lower state came from starting with parallel spins."]}, "run_times": {"relaxation_and_ground_state": ["The learned potential PET-MAD, first guess at the structure, which DFT may not use (52 atoms): 16 s on 4 vCPUs (AMD EPYC).", "r²SCAN single point, 5 runs (52 atoms): from 56 s (4×4×4 k-mesh, light settings) to 3.1 min (3×3×3 k-mesh, spin-polarised) on 4 vCPUs (Intel Xeon), summing to 9.6 min.", "r²SCAN relaxation (52 atoms, 4×4×4 k-mesh, 6 steps): 7 s on one H100 GPU.", "r²SCAN single point with band energies (52 atoms, 4×4×4 k-mesh, bands at 32 k-points): 7.6 min on 4 vCPUs (Intel Xeon Platinum 8375C).", "r²SCAN single point with density of states (52 atoms, 3×3×3 k-mesh, 6×6×6 k-mesh for the density of states): 2.1 min on 4 vCPUs (Intel Xeon Platinum 8488C).", "r²SCAN+SOC single point with density of states (52 atoms, 3×3×3 k-mesh, 6×6×6 k-mesh for the density of states): 1.7 min on 16 vCPUs (AMD EPYC 9R45).", "Together these used 1.8 vCPU-hours and 7 s of an H100."]}}